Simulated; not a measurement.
{"formula": "YCrUO6", "space_group": "P-31c", "property": "refractive index and optical absorption", "method": {"name": "r²SCAN+U by independent particles, moved to HSE06's gap, without excitons, local fields, phonons or spin–orbit coupling", "program": "dft", "known_error": "We have no test on magnets, and in our tests on 54 other crystals with direct gaps over 1.2 eV, it missed the refractive index measured below the gap by 3% on average."}, "notes": ["Spin–orbit coupling, which is left out, narrows the band gap by an estimated 0.17 eV, and may move the onsets by as much.", "The onsets share the error of HSE06's gap. In our tests on 44 magnetic insulators of 3d metals, HSE06 missed the measured gap, mostly an edge of absorption, by 0.7 eV on average, and was usually too wide.", "The remaining notes are on the crystal's structure and ground state.", "In our tests on oxides, the gap in r²SCAN with a U missed measured ones by 0.5 eV on average, and was about as often too wide as too narrow.", "With spin–orbit coupling a gap in r²SCAN+U is usually too narrow, so it needn't be nearer the real one than the gap without.", "r²SCAN+U can choose the wrong magnetic order, or give one to a crystal that really has none."], "caution": "Some of these results are doubtful; see the notes after them.", "values": {"refractive_index_at_long_wavelengths": 2.1, "electronic_permittivity": 4.43, "refractive_index_at_589_nm": 2.17, "refractive_index_at_589_nm_by_polarisation": {"across c": 2.23, "along c": 2.04}, "birefringence_at_long_wavelengths": 0.169, "birefringence_at_589_nm": 0.19, "abbe_number": 24, "onset_of_direct_absorption_at_1_per_μm_eV": 3.48, "onset_above_band_gap_eV": 0.21, "onset_of_direct_absorption_at_10_per_μm_eV": 4.04, "direct_absorption_at_589_nm_per_μm": 0, "efficiency_of_an_ideal_solar_cell_0.5_μm_thick_by_direct_absorption_percent": 1.1}, "structure": {"cell": {"a": 5.319, "c": 9.685}, "sites": [["Y", "2b", 0, 0, 0], ["Cr", "2c", "1/3", "2/3", 0.25], ["U", "2d", "2/3", "1/3", 0.25], ["O", "12i", 0.0129, 0.3578, 0.138]], "relaxed_in": "r²SCAN+U (U = 1 eV on Cr and 1 eV on uranium)", "starting_structure": "a calculated one from the Alexandria database"}, "ground_state": {"method": "r²SCAN+U", "program": "dft", "energy_above_hull_meV_per_atom": 50, "magnetic_order": "antiferromagnetic", "kind_of_order_is_decided_in_this_method": false}, "notes_on_the_results": {"notes": ["Every transition is moved up by 1.48 eV, which makes the least direct gap 3.27 eV, as in HSE06. That is also its band gap, to within 0.02 eV.", "The transition across r²SCAN+U's least direct gap is forbidden or nearly so: its Kane energy 2|p|²/m is under 0.01 eV. No transition at that point up to 3.0 eV higher has a mean Kane energy of 1 eV.", "The polarisations' onsets lie close together: their spread, from where one reaches 1 per μm to where all do, is 0.04 eV.", "Up to 10 eV, the mean ε₂, smoothed by 0.1 eV, has 5 peaks, of which the lowest in energy and the most prominent are 1.3 at 4.1 eV, 3.4 at 5.0 eV, 5.6 at 7.0 eV and 5.8 at 9.0 eV.", "In a magnet one shift for all transitions is crude, and those within an ion's own shell, which colour many such crystals, are missing. If p, d or f levels of uranium form a band edge, spin–orbit coupling mixes them, which can brighten a weak or forbidden transition, though not one that parity forbids. r²SCAN+U misplaces the f levels of uranium, so the transitions from or to them are unreliable.", "The order of its spins splits polarisations that the given structure makes alike, so the spread of the onsets is unsure, and the birefringence may owe something to that order.", "The remaining notes are on the crystal's structure and ground state.", "The magnetic order is undecided, since the lowest states are too close to rank with confidence.", "The gap depends on the order: in r²SCAN+U and on the same k-points, another state, with a net moment of 3.0 μB per formula unit, has a gap that is 0.22 eV narrower.", "The ground state's band edges weren't searched for again with spin–orbit coupling, so its gap with that may be too wide."]}, "run_times": {"this_property": ["HSE06 single point with band energies (36 atoms, 16 k-points, bands at 4 k-points, spin-polarised): 20 min on 16 vCPUs (Intel Xeon).", "r²SCAN+U single point with independent-particle optics, 2 runs (36 atoms, 96 k-points, spin-polarised): 61 s (1 k-point for the optics, 139 empty bands) and 2.3 h (192 empty bands, k·p interpolation between the k-points) on 16 vCPUs.", "Together these used 43 vCPU-hours."]}}